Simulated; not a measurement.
{"formula": "CeAu2In4", "space_group": "Pnma", "property": "orbital make-up of the electronic states", "method": {"name": "r²SCAN, with Löwdin's projections of the states", "program": "our DFT code", "known_error": "In our tests on 61 crystals, our DFT code and VASP agreed within 0.05 eV on a centre and 1 point on a share nine times in ten, but another choice of orbitals often changes a share by 10 to 60% of itself, and typically moves a centre by 0.1 eV, or by 0.3 for an early metal's d and 0.7 for a metal's p."}, "notes": ["Our DFT code projects the states on free atoms' orbitals, made orthogonal by Löwdin's method, and our own script averages over energy, so counts and shares are approximate.", "A shell's centre is the mean energy of the middle 80% of its filled states, over all its element's atoms, and its marks are the means around their 10% and 90% points. Its count includes its share of the bonds, so a formally empty shell has one too.", "Energies are from the Fermi level, and states are counted down to −12 eV, or −17 for Ce 5d, In 5s and In 5p. A shell may have gaps between its marks, so its centre is a mean and needn't be a level. Weight in a distant band can pull a mark far out, and the centre too.", "Densities of states are of both spins, and are converged to about 5%, except beside narrow peaks and in dips. Those at the Fermi level are averaged over about 0.1 eV, so beside a steep edge they take in its tail.", "The rest of the states lies in shells that aren't named, such as most elements' outer s, or in no orbital, as between the atoms. Most metals' empty p shells aren't projected on, so their neighbours' counts and shares take in part of that weight.", "The d shell of Ce is wide enough to take in part of the neighbours' states, so its weight in the filled states and at the Fermi level can be too high.", "These states are calculated without spin–orbit coupling, which would split Au 5d, Ce 4f and In 5p.", "The remaining notes are on the crystal's structure and ground state.", "r²SCAN leaves the 4f electron of trivalent Ce at the Fermi level, which can make an insulator a metal. A partly filled 4f shell has several states in r²SCAN, and a calculation can end in one that is up to 0.1 eV per atom above the lowest.", "r²SCAN can give a metal moments that are too large, or that the real one lacks, and can choose the wrong order."], "caution": "The crystal's structure or ground state is in some doubt; see the notes after the results.", "values": {"filled_shells": {"Ce 5d": {"electrons_per_atom": 2.2, "centre_eV": -2.62, "lower_mark_eV": -6.8, "upper_mark_eV": -0.4}, "Ce 4f": {"electrons_per_atom": 1.2, "centre_eV": -0.59, "lower_mark_eV": -1.4, "upper_mark_eV": -0.3}, "Au 5d": {"electrons_per_atom": 9.5, "centre_eV": -5.28, "lower_mark_eV": -6.2, "upper_mark_eV": -4.2}, "In 5s": {"electrons_per_atom": 1.2, "centre_eV": -5.76, "lower_mark_eV": -8.7, "upper_mark_eV": -1.7}, "In 5p": {"electrons_per_atom": 2.1, "centre_eV": -3.34, "lower_mark_eV": -7.4, "upper_mark_eV": -0.7}}, "states_at_the_fermi_level_per_eV_per_atom": 0.34, "mean_states_per_eV_per_atom_in_ranges_from_the_fermi_level": {"−1.5 to 0 eV": 0.51, "−0.3 to 0 eV": 0.36, "0 to 0.3 eV": 0.35, "0 to 1.5 eV": 1.31}, "shares_at_the_fermi_level_percent": {"In 5p": 37, "Ce 5d": 21, "Ce 4f": 20, "In 5s": 11, "Au 5d": 5, "the rest": 7}, "states_at_the_fermi_level_per_eV_per_atom_of_its_element": {"Ce 5d": 0.49, "Ce 4f": 0.49, "Au 5d": 0.06, "In 5s": 0.064, "In 5p": 0.22}}, "structure": {"cell": {"a": 18.519, "b": 4.698, "c": 7.47}, "sites": [["Ce", "4c", 0.1406, 0.25, 0.0241], ["Au", "4c", 0.2164, 0.25, 0.5345], ["Au", "4c", 0.4629, 0.25, 0.742], ["In", "4c", 0.0657, 0.25, 0.4817], ["In", "4c", 0.3104, 0.25, 0.2352], ["In", "4c", 0.3155, 0.25, 0.8265], ["In", "4c", 0.4645, 0.25, 0.357]], "relaxed_in": "r²SCAN", "starting_structure": "a measured one from the Crystallography Open Database"}, "ground_state": {"method": "r²SCAN", "program": "our DFT code", "energy_above_hull_meV_per_atom": 0, "magnetic_order": "ferrimagnetic", "kind_of_order_is_decided_in_this_method": false}, "notes_on_the_results": {"notes": ["Within 1.5 eV of the Fermi level the density of states, per eV and atom and averaged over about 0.1 eV, is highest (3.18) at +1.35 eV. Within 1.5 eV of the Fermi level it is lowest (0.34) at −0.05 eV.", "The remaining notes are on the crystal's structure and ground state.", "The magnetic order is undecided, since the lowest states are too close to rank with confidence."]}, "run_times": {"this_property": ["Our DFT code, r²SCAN single point with density of states, with its SCF unconverged (28 atoms, 120 k-points, 504-point k-mesh for the density of states, spin-polarised): 23 min on 16 vCPUs (Intel Xeon).", "Our DFT code, r²SCAN single point with density of states (28 atoms, 120 k-points, 504-point k-mesh for the density of states, spin-polarised): 43 min on 32 vCPUs (Intel Xeon).", "Together these used 29 vCPU-hours."]}}